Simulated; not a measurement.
{"formula": "U2AsON", "space_group": "P3m1", "property": "optical response and colour of a metal", "method": {"name": "r²SCAN", "program": "dft", "known_error": "In our tests on 21 metals, its reflectance near 633 nm missed the measured one by 4 percentage points in the median, but by 19 to 28 in copper, TiN and AuAl₂, and in an earlier test by 38 in VN."}, "notes": ["The spectrum is that of independent particles, without local fields or spin–orbit coupling. The free electrons' damping isn't calculated, but taken as 0.1 eV. The transitions between bands are smeared by 0.1 eV, and their lifetimes, which would smooth peaks and dips, are left out.", "A reflectance is a flat surface's at normal incidence, and the colour is that of its mirror reflection in daylight. They and ε are means over polarisations. The film is free-standing and has that mean ε, and the sunlight is AM1.5G. The sphere is far smaller than the wavelength, and a value for a range is a mean over photon energy.", "These are the figures of the magnetic order that is given, and can change much with that order. The plasma energy and colour can be far off if the moments are false. Correlation, which makes the electrons of a narrow f band heavier, is left out, so the real plasma energies are probably lower. Its magnetic order, with its orbitals, has less symmetry than the structure, and so adds to any difference between polarisations. Domains, or warmth, would average that part out. r²SCAN misplaces the f levels of uranium, so the transitions from or to them are unreliable.", "The lowest plasmon is taken as the first energy at which ε₁ rises through zero with an ε₂ under 2, or under 5 if that zero is sharp. The strongest peak of energy loss can lie far higher. Over 8 eV ε₁ often grazes zero, so the plasmon can be many eV wide, and another zero could have counted. Its energy hasn't been tested against measurement.", "The remaining notes are on the crystal's structure and ground state.", "A partly filled 5f shell has several states in r²SCAN, and a calculation can end in one that is up to 0.1 eV per atom above the lowest, with another gap and another ranking of the magnetic orders. In our tests, r²SCAN's volumes for metals with moments on uranium ran from 4% too small to 7% too large.", "DFT can miss strong correlation in the 5f bands of uranium, so the real states at the Fermi level may be quite different.", "r²SCAN can give a metal moments that are too large, or that the real one lacks, and can choose the wrong order."], "caution": "The crystal's structure or ground state is in some doubt; see the notes after the results.", "structure": {"cell": {"a": 3.893, "c": 6.777}, "sites": [["U", "1a", 0, 0, 0], ["U", "1b", "1/3", "2/3", 0.4297], ["As", "1c", "2/3", "1/3", 0.7131], ["O", "1a", 0, 0, 0.3455], ["N", "1b", "1/3", "2/3", 0.0969]], "relaxed_in": "r²SCAN", "starting_structure": "a guess, made by putting other elements into another crystal's structure, and relaxing or resizing it with learned potentials"}, "values": {"unscreened_plasma_energy_of_free_electrons_eV": 0.5, "polarisation_of_plasmon_and_onset": "across c", "lowest_plasmon_eV": 16.55, "interband_onset_eV": null, "reflectance_percent": {"450 nm": 36, "550 nm": 36, "633 nm": 34, "650 nm": 33}, "permittivity_at_633_nm": {"ε1": 10, "ε2": 7.7}, "interband_ε2": {"0.5 eV": 31, "0.75 eV": 26, "1 eV": 13, "1.25 eV": 8.1, "1.5 eV": 6.6, "2 eV": 8.2, "3 eV": 9.7, "5 eV": 5.6}, "colour_CIELAB": {"L*": 66, "a*": -1, "b*": 0, "C*": 1}, "sunlight_absorbed_by_an_opaque_piece_percent": 63, "daylight_through_a_10_nm_film_percent": 40, "width_of_hyperbolic_range_eV": null, "absorption_of_a_small_sphere_in_water_um2_per_um3": {"400 to 700 nm": 12, "700 to 1350 nm": 7.2}, "mean_interband_ε2_from_800_to_2500_nm": 16}, "ground_state": {"method": "r²SCAN", "program": "dft", "energy_above_hull_meV_per_atom": 7, "magnetic_order": "ferromagnetic"}, "notes_on_the_results": {"notes": ["The plasmon is given for light polarised across c, where the crystal conducts best. With the transitions between bands, the lowest plasmon lies at 16.55 eV, where that polarisation's ε₁ rises through zero and ε₂, with the free electrons' part, is 0.93.", "Up to 8 eV, the mean ε₂ of the transitions between bands has a local peak of 10 at 2.8 eV. For light polarised across c, the ε₂ of the transitions between bands is already over 1 at 0.3 eV, the lowest energy that is looked at, so no onset is given. A clear window, in which it stays under 1 just above the plasmon, is looked for only where the plasmon lies under 5 eV.", "At 633 nm, depending on the polarisation, the reflectance runs from 33 to 35%, a contrast of 2 points.", "Between 0.5 and 5 eV, a small sphere of it in water absorbs with its most prominent peak at 1.22 eV, where its cross-section for each volume is 8.6 μm² per μm³ and ε is 3.1 + 8.9i for the polarisation that absorbs most. By 5 eV that cross-section has risen further, to 42. The sphere's plasmon needs ε₁ near −3.5 and a small ε₂.", "From 0.77 eV to 1.01 eV, ε₁ is negative for one polarisation and positive for another. But to count as hyperbolic it has to be larger in size than ε₂ in both, and no such range is 0.05 eV wide. Within that stretch it comes nearest at 0.88 eV, where ε is 2.5 + 17i across c and −2.1 + 20i along c.", "The order of its spins splits polarisations that the structure makes alike, so its contrast between polarisations and any hyperbolic range may owe something to that order, and aren't given as values.", "The remaining notes are on the crystal's structure and ground state.", "The ground state's moments on uranium are the spins alone, without the orbital moments that spin–orbit coupling brings. The real moments on uranium, and their order, may be quite different, and in many such metals they vanish.", "A distortion to a lower symmetry strains the crystal by up to 0.5% and shifts atoms by up to 0.03 Å, which is averaged out in the structure that is given."]}, "run_times": {"this_property": ["r²SCAN single point with independent-particle optics (5 atoms, 1,024 k-points, 51 empty bands, k·p interpolation between the k-points, spin-polarised): 53 min on 16 vCPUs (Intel Xeon)."]}}